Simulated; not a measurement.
{"series": "GaN with n Cr on cation sites, in a cell of 48 formula units, stress-free", "what_changes": "the number n", "about": "These values are gathered from the members' own records, and the series may have further members that aren't given here. A pair of members is compared in the methods that have both. The methods disagree on it if two put it in opposite orders, each by more than any stated margin, and it's otherwise too close to tell if one is within that margin. Signs are counted likewise. A percentage is null where the mean size is within the margin. Agreement between methods doesn't show that they're right.", "quantities": [{"quantity": "the rock salt phase's energy over the wurtzite phase's, in meV per formula unit", "methods_and_checks": ["DFT, from structures that the learned potential PET-MAD proposed. Each semilocal functional has its own relaxations, and any other method is a single point on those of r²SCAN+rVV10. Rock salt's cations are always quasi-random. The nearest checks against measurements follow, for r²SCAN+rVV10. The dopant's share past which rock salt is lower than wurtzite, against where it first appears in films: 33% off on 4 values (mark 25%). This missed our marks. It's 49% against 35 to 40% in AlScN, 37% against 58% in ZnMgO, and 19% against 30% in AlCrN."], "members": [{"member": "n = 0 (Ga48N48)", "r²SCAN+rVV10": 891.3, "r²SCAN": 947.1, "PBEsol": 860.5, "LDA": 880.6, "HSE06": 955.1, "RPA@r²SCAN": 882.7}, {"member": "n = 2 (Ga46Cr2N48)", "r²SCAN+rVV10": 782.1, "r²SCAN": 838.5, "PBEsol": 759.6, "LDA": 776.1, "HSE06": 846.6}, {"member": "n = 4 (Ga44Cr4N48)", "note": "Its own record lists a doubt. In the rock salt phase the DFT code warned of lower_energy_magnetic_state.", "r²SCAN+rVV10": 679.1, "r²SCAN": 735.9, "PBEsol": 670.6, "LDA": 685.6, "HSE06": 739.0}, {"member": "n = 8 (Ga40Cr8N48)", "note": "Its own record lists a doubt. In the rock salt phase the DFT code warned of lower_energy_magnetic_state.", "r²SCAN+rVV10": 506.4, "r²SCAN": 563.5, "PBEsol": 532.3, "LDA": 545.9, "HSE06": 544.2}, {"member": "n = 12 (Ga36Cr12N48)", "note": "Its own record lists a doubt. In r²SCAN+rVV10 the wurtzite phase has almost no gap, for which the run's four k-points are few. In the rock salt phase the DFT code warned of lower_energy_magnetic_state. The cell's net moment differs between the rock salt phase and the wurtzite phase, at 36 against 34 μB in LDA, so the energy between them includes a change of spins.", "r²SCAN+rVV10": 352.5, "r²SCAN": 409.7, "PBEsol": 420.4, "LDA": 440.0, "HSE06": 358.3}], "agreement": {"margin": 2.0, "all methods": {"on_each_member's_sign": {"agree": 5, "disagree": 0}, "on_each_pair's_order": {"agree": 10, "disagree": 0}}, "r²SCAN against r²SCAN+rVV10": {"on_each_member's_sign": {"agree": 5, "disagree": 0}, "on_each_pair's_order": {"agree": 10, "disagree": 0}, "mean_difference": 56.7, "mean_absolute_difference_as_percent_of_the_mean_size": 8.8, "mean_absolute_difference_in_changes_between_members_as_percent_of_their_mean_size": 0.3}, "PBEsol against r²SCAN+rVV10": {"on_each_member's_sign": {"agree": 5, "disagree": 0}, "on_each_pair's_order": {"agree": 10, "disagree": 0}, "mean_difference": 6.4, "mean_absolute_difference_as_percent_of_the_mean_size": 4.8, "mean_absolute_difference_in_changes_between_members_as_percent_of_their_mean_size": 18.2}, "LDA against r²SCAN+rVV10": {"on_each_member's_sign": {"agree": 5, "disagree": 0}, "on_each_pair's_order": {"agree": 10, "disagree": 0}, "mean_difference": 23.4, "mean_absolute_difference_as_percent_of_the_mean_size": 4.7, "mean_absolute_difference_in_changes_between_members_as_percent_of_their_mean_size": 17.9}, "HSE06 against r²SCAN+rVV10": {"on_each_member's_sign": {"agree": 5, "disagree": 0}, "on_each_pair's_order": {"agree": 10, "disagree": 0}, "mean_difference": 46.4, "mean_absolute_difference_as_percent_of_the_mean_size": 7.2, "mean_absolute_difference_in_changes_between_members_as_percent_of_their_mean_size": 10.6}}}, {"quantity": "the wurtzite phase's gap, in eV", "methods_and_checks": ["DFT, from structures that the learned potential PET-MAD proposed. Each semilocal functional has its own relaxations, and any other method is a single point on those of r²SCAN+rVV10. The gap counts a defect's level. The nearest checks against measurements follow. The HSE06 gap, against AlScN, AlBN, AlYN and ZnMgO films: 12% off on 13 values (mark 10%); the changes are 39% off; 7 of 8 go the right way. This missed our marks."], "members": [{"member": "n = 0 (Ga48N48)", "r²SCAN+rVV10": 2.37, "r²SCAN": 2.36, "PBEsol": 1.89, "LDA": 2.13, "HSE06": 3.26, "G₀W₀@r²SCAN": 3.6}, {"member": "n = 2 (Ga46Cr2N48)", "r²SCAN+rVV10": 0.59, "r²SCAN": 0.6, "PBEsol": 0.0, "LDA": 0.02, "HSE06": 1.96}, {"member": "n = 4 (Ga44Cr4N48)", "r²SCAN+rVV10": 0.59, "r²SCAN": 0.59, "PBEsol": 0.0, "LDA": 0.0, "HSE06": 1.95}, {"member": "n = 8 (Ga40Cr8N48)", "r²SCAN+rVV10": 0.25, "r²SCAN": 0.25, "PBEsol": 0.0, "LDA": 0.0, "HSE06": 1.35}, {"member": "n = 12 (Ga36Cr12N48)", "note": "Its own record lists a doubt. In r²SCAN+rVV10 the wurtzite phase has almost no gap, for which the run's four k-points are few.", "r²SCAN+rVV10": 0.0, "r²SCAN": 0.0, "PBEsol": 0.0, "LDA": 0.0, "HSE06": 1.0}], "agreement": {"margin": 0.03, "all methods": {"on_each_member's_sign": {"agree": 1, "disagree": 0, "too_close_to_tell": 4}, "on_each_pair's_order": {"agree": 4, "disagree": 0, "too_close_to_tell": 6}}, "r²SCAN against r²SCAN+rVV10": {"on_each_member's_sign": {"agree": 4, "disagree": 0, "too_close_to_tell": 1}, "on_each_pair's_order": {"agree": 9, "disagree": 0, "too_close_to_tell": 1}, "mean_difference": 0.0, "mean_absolute_difference_as_percent_of_the_mean_size": 0.5, "mean_absolute_difference_in_changes_between_members_as_percent_of_their_mean_size": 0.8}, "PBEsol against r²SCAN+rVV10": {"on_each_member's_sign": {"agree": 1, "disagree": 0, "too_close_to_tell": 4}, "on_each_pair's_order": {"agree": 4, "disagree": 0, "too_close_to_tell": 6}, "mean_difference": -0.382, "mean_absolute_difference_as_percent_of_the_mean_size": 50.3, "mean_absolute_difference_in_changes_between_members_as_percent_of_their_mean_size": 29.9}, "LDA against r²SCAN+rVV10": {"on_each_member's_sign": {"agree": 1, "disagree": 0, "too_close_to_tell": 4}, "on_each_pair's_order": {"agree": 4, "disagree": 0, "too_close_to_tell": 6}, "mean_difference": -0.33, "mean_absolute_difference_as_percent_of_the_mean_size": 43.4, "mean_absolute_difference_in_changes_between_members_as_percent_of_their_mean_size": 29.7}, "HSE06 against r²SCAN+rVV10": {"on_each_member's_sign": {"agree": 4, "disagree": 0, "too_close_to_tell": 1}, "on_each_pair's_order": {"agree": 9, "disagree": 0, "too_close_to_tell": 1}, "mean_difference": 1.14, "mean_absolute_difference_as_percent_of_the_mean_size": 150.5, "mean_absolute_difference_in_changes_between_members_as_percent_of_their_mean_size": 26.0}}}, {"quantity": "the barrier to uniform reversal by the layered hexagonal structure, in meV per formula unit", "methods_and_checks": ["DFT, from structures that the learned potential PET-MAD proposed. Each semilocal functional has its own relaxations, and any other method is a single point on those of r²SCAN+rVV10. A barrier is its top over the starting state, so it leaves out the larger climb from any lower structure on the way. Barriers have no measured values. The nearest checks against measurements follow, for r²SCAN+rVV10. The steepest slope of a uniform reversal's energy against its polarisation, in stress-free cells, against alloy films' coercive fields: 4.0 times as large on 9 values (mark 50%). This missed our marks. In clamped AlScN it's 6 times. Films switch by nuclei and moving walls. That slope's relative changes, against those of coercive fields: the changes are 39% off; 12 of 14 go the right way. This met our marks."], "members": [{"member": "n = 0 (Ga48N48)", "r²SCAN+rVV10": 490.2, "r²SCAN": 495.4, "PBEsol": 468.1, "LDA": 487.0, "HSE06": 489.7, "RPA@r²SCAN": 488.3}, {"member": "n = 2 (Ga46Cr2N48)", "r²SCAN+rVV10": 446.2, "r²SCAN": 452.5, "PBEsol": 428.5, "LDA": 445.3, "HSE06": 447.7}, {"member": "n = 4 (Ga44Cr4N48)", "r²SCAN+rVV10": 404.6, "r²SCAN": 411.9, "PBEsol": 395.2, "LDA": 411.0, "HSE06": 403.5}, {"member": "n = 8 (Ga40Cr8N48)", "r²SCAN+rVV10": 335.7, "r²SCAN": 345.3, "PBEsol": 335.0, "LDA": 347.4, "HSE06": 327.1}, {"member": "n = 12 (Ga36Cr12N48)", "note": "Its own record lists a doubt. In r²SCAN+rVV10 the wurtzite phase has almost no gap, for which the run's four k-points are few. In images of the route by the layered hexagonal structure, the DFT code warned of changed_order, lower_energy_magnetic_state and unconfirmed_state. The search for electronic states lowered the top of the route by the layered hexagonal structure by 0.29 eV a cell in LDA. The lower energy is used, but the atoms weren't relaxed again in that state. In the top of the route by the layered hexagonal structure the DFT code warned of changed_order. The cell's net moment differs between the top of the route by the layered hexagonal structure and the wurtzite phase, at 0 against 34 μB in LDA, so the energy between them includes a change of spins. In LDA the top of the route by the layered hexagonal structure and the wurtzite phase ended in unlike magnetic orders, so the energy between them can be far from that within either order.", "r²SCAN+rVV10": 270.7, "r²SCAN": 281.3, "PBEsol": 286.3, "LDA": 276.9, "HSE06": 246.0}], "agreement": {"margin": 2.0, "all methods": {"on_each_member's_sign": {"agree": 5, "disagree": 0}, "on_each_pair's_order": {"agree": 10, "disagree": 0}}, "r²SCAN against r²SCAN+rVV10": {"on_each_member's_sign": {"agree": 5, "disagree": 0}, "on_each_pair's_order": {"agree": 10, "disagree": 0}, "mean_difference": 7.8, "mean_absolute_difference_as_percent_of_the_mean_size": 2.0, "mean_absolute_difference_in_changes_between_members_as_percent_of_their_mean_size": 2.6}, "PBEsol against r²SCAN+rVV10": {"on_each_member's_sign": {"agree": 5, "disagree": 0}, "on_each_pair's_order": {"agree": 10, "disagree": 0}, "mean_difference": -6.86, "mean_absolute_difference_as_percent_of_the_mean_size": 3.4, "mean_absolute_difference_in_changes_between_members_as_percent_of_their_mean_size": 16.8}, "LDA against r²SCAN+rVV10": {"on_each_member's_sign": {"agree": 5, "disagree": 0}, "on_each_pair's_order": {"agree": 10, "disagree": 0}, "mean_difference": 4.04, "mean_absolute_difference_as_percent_of_the_mean_size": 1.5, "mean_absolute_difference_in_changes_between_members_as_percent_of_their_mean_size": 6.8}, "HSE06 against r²SCAN+rVV10": {"on_each_member's_sign": {"agree": 5, "disagree": 0}, "on_each_pair's_order": {"agree": 10, "disagree": 0}, "mean_difference": -6.68, "mean_absolute_difference_as_percent_of_the_mean_size": 1.9, "mean_absolute_difference_in_changes_between_members_as_percent_of_their_mean_size": 11.0}}}, {"quantity": "the barrier on the lowest free path found, in meV per formula unit", "methods_and_checks": ["DFT, from structures that the learned potential PET-MAD proposed. Each semilocal functional has its own relaxations, and any other method is a single point on those of r²SCAN+rVV10. A barrier is its top over the starting state, so it leaves out the larger climb from any lower structure on the way. On a free path the rows of atoms needn't reverse in step, so its barrier depends on the cell's size. The main method is r²SCAN+rVV10. The other methods have only the saddle that is highest in the main one. Barriers have no measured values. The nearest checks against measurements follow, for r²SCAN+rVV10. The steepest slope of a uniform reversal's energy against its polarisation, in stress-free cells, against alloy films' coercive fields: 4.0 times as large on 9 values (mark 50%). This missed our marks. In clamped AlScN it's 6 times. Films switch by nuclei and moving walls. That slope's relative changes, against those of coercive fields: the changes are 39% off; 12 of 14 go the right way. This met our marks."], "members": [{"member": "n = 0 (Ga48N48)", "r²SCAN+rVV10": 126.2, "r²SCAN": 120.0, "PBEsol": 118.5, "LDA": 126.6, "HSE06": 116.4}, {"member": "n = 2 (Ga46Cr2N48)", "r²SCAN+rVV10": 112.3, "r²SCAN": 106.2, "PBEsol": 106.1, "LDA": 113.4, "HSE06": 102.4}, {"member": "n = 4 (Ga44Cr4N48)", "r²SCAN+rVV10": 111.4, "r²SCAN": 105.4, "PBEsol": 104.5, "LDA": 113.0, "HSE06": 98.1}, {"member": "n = 8 (Ga40Cr8N48)", "r²SCAN+rVV10": 120.1, "r²SCAN": 113.8, "PBEsol": 109.2, "LDA": 117.0, "HSE06": 106.1}, {"member": "n = 12 (Ga36Cr12N48)", "note": "Its own record lists a doubt. In r²SCAN+rVV10 the wurtzite phase has almost no gap, for which the run's four k-points are few. The search for electronic states lowered the free path's top by 0.09 eV a cell in LDA. The lower energy is used, but the atoms weren't relaxed again in that state. In the free path's top the DFT code warned of changed_order and unconfirmed_state. The cell's net moment differs between the free path's top and the wurtzite phase, at 34 against 36 μB in PBEsol and 24 against 34 μB in LDA, so the energy between them includes a change of spins. In r²SCAN+rVV10 the free path's top has almost no gap, for which the run's four k-points are few.", "r²SCAN+rVV10": 108.3, "r²SCAN": 101.7, "PBEsol": 94.5, "LDA": 86.9, "HSE06": 95.9}], "agreement": {"margin": 2.0, "all methods": {"on_each_member's_sign": {"agree": 5, "disagree": 0}, "on_each_pair's_order": {"agree": 9, "disagree": 0, "too_close_to_tell": 1}}, "r²SCAN against r²SCAN+rVV10": {"on_each_member's_sign": {"agree": 5, "disagree": 0}, "on_each_pair's_order": {"agree": 9, "disagree": 0, "too_close_to_tell": 1}, "mean_difference": -6.24, "mean_absolute_difference_as_percent_of_the_mean_size": 5.4, "mean_absolute_difference_in_changes_between_members_as_percent_of_their_mean_size": 3.1}, "PBEsol against r²SCAN+rVV10": {"on_each_member's_sign": {"agree": 5, "disagree": 0}, "on_each_pair's_order": {"agree": 9, "disagree": 0, "too_close_to_tell": 1}, "mean_difference": -9.1, "mean_absolute_difference_as_percent_of_the_mean_size": 7.9, "mean_absolute_difference_in_changes_between_members_as_percent_of_their_mean_size": 43.1}, "LDA against r²SCAN+rVV10": {"on_each_member's_sign": {"agree": 5, "disagree": 0}, "on_each_pair's_order": {"agree": 9, "disagree": 0, "too_close_to_tell": 1}, "mean_difference": -4.28, "mean_absolute_difference_as_percent_of_the_mean_size": 4.8, "mean_absolute_difference_in_changes_between_members_as_percent_of_their_mean_size": 112.8}, "HSE06 against r²SCAN+rVV10": {"on_each_member's_sign": {"agree": 5, "disagree": 0}, "on_each_pair's_order": {"agree": 9, "disagree": 0, "too_close_to_tell": 1}, "mean_difference": -11.9, "mean_absolute_difference_as_percent_of_the_mean_size": 10.3, "mean_absolute_difference_in_changes_between_members_as_percent_of_their_mean_size": 26.5}}}]}